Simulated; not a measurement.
{"formula": "La3Pd3Ge8", "space_group": "C2/m", "property": "optical response and colour of a metal", "method": {"name": "r²SCAN", "program": "dft", "known_error": "In our tests on 21 metals, its reflectance near 633 nm missed the measured one by 4 percentage points in the median, but by 19 to 28 in copper, TiN and AuAl₂, and in an earlier test by 38 in VN."}, "notes": ["The spectrum is that of independent particles, without local fields or spin–orbit coupling. The free electrons' damping isn't calculated, but taken as 0.1 eV. The transitions between bands are smeared by 0.1 eV, and their lifetimes, which would smooth peaks and dips, are left out.", "A reflectance is a flat surface's at normal incidence, and the colour is that of its mirror reflection in daylight. They and ε are means over polarisations. The film is free-standing and has that mean ε, and the sunlight is AM1.5G. The sphere is far smaller than the wavelength, and a value for a range is a mean over photon energy.", "r²SCAN misplaces the f levels of La, so the transitions from or to them are unreliable.", "The lowest plasmon is taken as the first energy at which ε₁ rises through zero with an ε₂ under 2, or under 5 if that zero is sharp. The strongest peak of energy loss can lie far higher. Over 8 eV ε₁ often grazes zero, so the plasmon can be many eV wide, and another zero could have counted. Its energy hasn't been tested against measurement."], "values": {"unscreened_plasma_energy_of_free_electrons_eV": 3.16, "least_unscreened_plasma_energy_over_polarisations_eV": 2.52, "polarisation_of_plasmon_and_onset": "in the direction in which the crystal conducts best", "lowest_plasmon_eV": 14.49, "interband_onset_eV": null, "reflectance_percent": {"450 nm": 52, "550 nm": 55, "633 nm": 57, "650 nm": 57}, "permittivity_at_633_nm": {"ε1": -0.65, "ε2": 23}, "interband_ε2": {"0.5 eV": 82, "0.75 eV": 46, "1 eV": 35, "1.25 eV": 26, "1.5 eV": 23, "2 eV": 22, "3 eV": 14, "5 eV": 8.8}, "plasmonic_quality_−ε1/ε2_at_633_nm": 0.03, "colour_CIELAB": {"L*": 79, "a*": 0, "b*": 3, "C*": 3}, "sunlight_absorbed_by_an_opaque_piece_percent": 42, "daylight_through_a_10_nm_film_percent": 22, "width_of_hyperbolic_range_eV": 0.0, "absorption_of_a_small_sphere_in_water_um2_per_um3": {"400 to 700 nm": 15, "700 to 1350 nm": 5.1}, "mean_interband_ε2_from_800_to_2500_nm": 38}, "structure": {"cell": {"a": 16.906, "b": 4.305, "c": 8.858, "beta": 114.15}, "sites": [["La", "2a", 0, 0, 0], ["La", "4i", 0.284, 0, 0.3153], ["Pd", "2c", 0, 0, 0.5], ["Pd", "4i", 0.3579, 0, 0.0083], ["Ge", "4i", 0.119, 0, 0.4077], ["Ge", "4i", 0.1873, 0, 0.9072], ["Ge", "4i", 0.3723, 0, 0.741], ["Ge", "4i", 0.4801, 0, 0.3023]], "relaxed_in": "r²SCAN", "starting_structure": "a calculated one from the Alexandria database"}, "ground_state": {"method": "r²SCAN", "program": "dft", "energy_above_hull_meV_per_atom": 109, "magnetic_order": "none"}, "notes_on_the_results": {"notes": ["The free electrons' plasma energy is 3.16 eV (3.8 along b, 3.0 at 11° from c and 2.5 at 35° from a). The plasmon is given for light polarised in the direction in which the crystal conducts best. With the transitions between bands, the lowest plasmon lies at 14.49 eV, where that polarisation's ε₁ rises through zero and ε₂, with the free electrons' part, is 0.68.", "For light polarised in the direction in which the crystal conducts best, the ε₂ of the transitions between bands is already over 1 at 0.3 eV, the lowest energy that is looked at, so no onset is given. A clear window, in which it stays under 1 just above the plasmon, is looked for only where the plasmon lies under 5 eV.", "At 633 nm, by axis, ε is −6.3 + 23i along b, 0.54 + 23i at 39° from a and 3.8 + 23i at 14° from c. Depending on the polarisation, the reflectance runs from 52 to 61%, a contrast of 9 points.", "The absorption of a small sphere of it in water has no strong, clear peak between 0.5 and 5 eV, but rises to 60 μm² per μm³ by 5 eV. The sphere's plasmon needs ε₁ near −3.5 and a small ε₂.", "From 0.48 eV to 2.90 eV, ε₁ is negative for one polarisation and positive for another, and that is the widest of several such stretches. But to count as hyperbolic it has to be larger in size than ε₂ in both, and no such range is 0.05 eV wide. Within that stretch it comes nearest at 1.42 eV, where ε is −9.3 + 24i along b and 8.0 + 22i at 32° from c."]}, "run_times": {"this_property": ["r²SCAN single point with independent-particle optics (14 atoms, 200 k-points, 100-point k-mesh for the optics, 236 bands, k·p interpolation between the k-points): 74 s on 16 vCPUs (Intel Xeon)."]}}